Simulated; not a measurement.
{"formula": "LaCo2B6", "space_group": "Immm", "property": "plasma frequency and Fermi velocity", "method": {"name": "r²SCAN", "program": "The DFT code and BoltzTraP2 26.3.1", "known_error": "In our tests on 28 metals, its plasma frequencies missed the measured ones by 13% in the median and were mostly too high, most of all in the magnets Fe and FeSn, at 1.7 and 2.6 times the measured."}, "notes": ["BoltzTraP2 interpolated the bands from 485 irreducible k-points. The sums over the Fermi surface are at 300 K, without spin–orbit coupling. The plasma frequency is Drude's, unscreened. All electrons are taken to have one mean free path λ, which isn't calculated. Correlations that make electrons heavier are left out.", "The remaining notes are on the crystal's structure and ground state.", "r²SCAN puts the magnetic metals Cr, Fe and Co too low in energy beside many of their compounds, so one that has been made can seem unstable, most of all where that element is among its competing phases."], "structure": {"cell": {"a": 3.166, "b": 6.365, "c": 8.263}, "sites": [["La", "2a", 0, 0, 0], ["Co", "4j", 0.5, 0, 0.3387], ["B", "4h", 0, 0.1378, 0.5], ["B", "8l", 0, 0.2307, 0.3035]], "relaxed_in": "r²SCAN", "starting_structure": "a calculated one from the Alexandria database"}, "values": {"plasma_frequency_eV": 2.8, "rms_fermi_velocity_1e5_m_per_s": 3.08, "resistivity_times_mean_free_path_1e-16_ohm_m2": 20.9, "lowest_plasma_frequency_eV": 1.62, "highest_plasma_frequency_eV": 3.72, "resistivity_times_mean_free_path_along_best_axis_1e-16_ohm_m2": 13.0, "resistivity_times_mean_free_path_along_worst_axis_1e-16_ohm_m2": 56.5}, "ground_state": {"method": "r²SCAN", "program": "dft", "energy_above_hull_meV_per_atom": 113, "magnetic_order": "none"}, "notes_on_the_results": {"notes": ["The plasma frequency is 3.72 eV along b, 2.66 along a and 1.62 along c, with a root mean square of 2.80. On their own k-mesh, these sums have 0.29 states per eV and atom at the Fermi level.", "The resistivity times λ is 13.0 × 10⁻¹⁶ Ω m² along b, 20.5 along a and 56.5 along c, with a harmonic mean of 20.9."]}, "run_times": {"this_property": ["r²SCAN single point with band energies (9 atoms, 640 k-points, bands at 154 k-points): 17 s on 4 vCPUs (Intel Xeon).", "r²SCAN single point with band energies, 2 runs (9 atoms, 640 k-points): 6 s (bands at 320 k-points) and 12 s (bands at 485 k-points) on 16 vCPUs (Intel Xeon).", "BoltzTraP2, band interpolation and Boltzmann transport, 2 runs (9 atoms, 4 bands): 4 s (154 irreducible k-points) and 6 s (485 irreducible k-points) on 4 vCPUs (AMD EPYC).", "Together these used 6.6 vCPU-minutes."]}}